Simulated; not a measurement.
{"formula": "GaAl3As4", "space_group": "P-43m", "property": "point defect", "of": {"defect": "interstitial H"}, "method": {"name": "r²SCAN supercell at one k-point, searched from several starting structures in PBEsol, corrected for its size, and set against HSE06's band edges", "program": "VASP 6.6.1, with our DFT code for the band edges and the permittivity, and pydefect 0.10.1 for the correction", "known_error": "Hydrogen's levels were 0.07 eV from measured ones on average in eight semiconductors; formation energies were 0.5 eV off for Schottky and Frenkel pairs, nearly all in halides, and a like calculation of neutral oxygen vacancies was 0.8 eV off."}, "notes": ["Charges from +1 to −1 were calculated, in a supercell of 48 atoms whose images lie 9.8 Å apart. There, at one mean-value k-point, away from Γ, VASP relaxed ten defect structures with PBEsol, and then, with r²SCAN, the best at each charge that the defect held. A relaxation stops, often at its first step in the second functional, once it is predicted to gain under 4 meV more in the first or 8 meV in the second, and that gain is counted. One that runs out of steps may have up to 50 meV left. The size correction (after Kumagai and Oba) uses a static permittivity of 11.0.", "H₂ is taken as no richer than at 1000 K and 1 bar, and all else is at 0 K.", "Only its likeliest places were calculated, so a lower one may have been missed. Only the nearest neighbours are listed, so longer bonds may be left out.", "The remaining notes are on the crystal's structure and ground state.", "The gap in r²SCAN is typically 20 to 30% too narrow, by our tests."], "values": {"host_band_gap_eV": 1.9, "stable_charges": [1, -1], "transition_levels": [{"charges": "+1/-1", "above_valence_band_eV": 1.02, "below_conduction_band_eV": 0.88}], "formation_energy_with_fermi_level_at_valence_band_top_eV": {"+1": 1.11, "-1": 3.16}, "formation_energy_with_fermi_level_in_mid_gap_eV": 2.06, "growth_for_these_energies": {"favours_the_defect": "most", "chemical_potentials_from_elements_at_0_K_eV": {"H": -0.71}, "in_equilibrium_with": ["H₂ gas at 1000 K and 1 bar"]}}, "structure": {"cell": {"a": 5.677}, "sites": [["Ga", "1a", 0, 0, 0], ["Al", "3c", 0, 0.5, 0.5], ["As", "4e", 0.2504, 0.2504, 0.2504]], "relaxed_in": "r²SCAN", "starting_structure": "an ordered model of a disordered alloy, made by putting other elements into a structure from the Materials Project or the Crystallography Open Database and relaxing it with the learned potential PET-OMat"}, "ground_state": {"method": "r²SCAN", "program": "our DFT code", "energy_above_hull_meV_per_atom": 3, "magnetic_order": "none"}, "notes_on_the_results": {"notes": ["Aligned by the mean electrostatic potential, HSE06's valence-band top lies 0.21 eV below r²SCAN's, and its conduction-band bottom 0.18 eV above r²SCAN's, whose gap is 1.51 eV with the supercell's settings. Unless it is said below, a deep level stays put while those edges move, so its depth changes by that edge's shift.", "The level (+1/−1) takes more than one electron at once (negative U), and there the charge 0 lies 0.44 eV higher with its electron self-trapped (and its self-interaction taken out).", "At a charge of +1, it has 1 As at 1.51 Å. At a charge of −1, it has 2 Al at 1.89 to 1.94 Å.", "The following capture's numbers are only for information, and aren't settled, since one of its two states is never stable. At a charge of 0 the defect can capture a hole from the valence-band top, which frees 1.47 eV. The atoms then move, by 2.2 amu^½ Å in mass-weighted distance, and give 0.38 eV to phonons, so the emission peaks at 1.08 eV. Of that relaxation, 0.03 eV is the correction for the cell's size, mostly for the ions' polarisation beyond it. The motion and its forces are only those within the cell. By the forces that set off that motion, the phonons' mean energy is 161 meV, and so the Huang–Rhys factor is 2.4. That makes the band 0.59 eV wide at half its height in the cold, and 0.59 eV at 300 K. The two states' parabolas cross 0.76 eV up, which is the classical barrier to capture without light. Any error in HSE06's gap passes into these energies. This capture is at the level (+1/0), 1.47 eV above the valence-band top and 0.43 eV below the conduction-band bottom. That isn't among the levels above, since the state at a charge of 0 misses being stable by 0.44 eV where it comes nearest. In that state the electron traps itself. 34% of its orbital is on one As, with 25% on one Ga and 6% on one H nearby. The As's bond to H, of 1.51 Å, lengthens by 0.24 Å, and its 3 bonds to Al, of 2.47 Å, shorten by 0.05 Å.", "With the Fermi level at the valence-band top, the formation energy is 2.58 eV at a charge of 0. By these runs that charge is never stable."]}, "run_times": {"this_property": ["Our DFT code, r²SCAN single point (8 atoms, 54 k-points): 6 s on 4 vCPUs (AMD EPYC).", "Our DFT code, HSE06 single point with band energies (8 atoms, 54 k-points, bands at 1 k-point): 14 s on 16 vCPUs (AMD EPYC).", "Our DFT code, r²SCAN single point with band energies (8 atoms, 5×5×5 k-mesh, bands at 4 k-points): 4 s on 4 vCPUs (AMD EPYC).", "Our DFT code, r²SCAN DFPT Γ-point phonons, permittivity and Born charges with their ground state (8 atoms, 5×5×5 k-mesh, 5×5×5 k-mesh for the density and further k-points of its own for the field's response): 24 s on 16 vCPUs (AMD EPYC).", "pydefect, finite-size charge corrections, 15 runs: 2 to 3 s each on 4 vCPUs (AMD EPYC), summing to 33 s.", "Its runs, timed or not, include those on the perfect crystal, and any on an element, but not those behind its hull of competing phases."]}}